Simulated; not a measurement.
{"formula": "Ca9Ge3N2", "space_group": "P-3m1", "property": "orbital make-up of the electronic states", "method": {"name": "r²SCAN, with Löwdin's projections of the states", "program": "our DFT code", "known_error": "In our tests on 61 crystals, our DFT code and VASP agreed within 0.05 eV on a centre and 1 point on a share nine times in ten, but another choice of orbitals often changes a share by 10 to 60% of itself, and typically moves a centre by 0.1 eV, or by 0.3 for an early metal's d and 0.7 for a metal's p."}, "notes": ["Our DFT code projects the states on free atoms' orbitals, made orthogonal by Löwdin's method, and our own script averages over energy, so counts and shares are approximate.", "A shell's centre is the mean energy of the middle 80% of its filled states, over all its element's atoms, and its marks are the means around their 10% and 90% points. Its count includes its share of the bonds, so a formally empty shell has one too.", "What a shell has below the lowest energy that is counted, as in the 2s bands of N, O and F, is left out, so its count can be short.", "Energies are from the Fermi level, and states are counted down to −12 eV, or −17 for Ge 4s. A shell may have gaps between its marks, so its centre is a mean and needn't be a level. Weight in a distant band can pull a mark far out, and the centre too.", "Densities of states are of both spins, and are converged to about 5%, except beside narrow peaks and in dips. Those at the Fermi level are averaged over about 0.1 eV, so beside a steep edge they take in its tail.", "The rest of the states lies in shells that aren't named, such as most elements' outer s, or in no orbital, as between the atoms. Most metals' empty p shells aren't projected on, so their neighbours' counts and shares take in part of that weight.", "The empty d shell of Ca is projected on for the shares, and not for the counts.", "The d shell of Ca is wide enough to take in part of the neighbours' states, so its weight at the Fermi level can be too high.", "The remaining notes are on the crystal's structure and ground state.", "r²SCAN can give a metal moments that are too large, or that the real one lacks, and can choose the wrong order."], "structure": {"cell": {"a": 6.795, "c": 8.347}, "sites": [["Ca", "3e", 0.5, 0, 0], ["Ca", "6i", 0.1733, 0.8267, 0.3235], ["Ge", "1a", 0, 0, 0], ["Ge", "2d", "1/3", "2/3", 0.66], ["N", "2d", "1/3", "2/3", 0.168]], "relaxed_in": "r²SCAN", "starting_structure": "a calculated one from the Alexandria database"}, "values": {"filled_shells": {"Ge 4s": {"electrons_per_atom": 1.7, "centre_eV": -7.13, "lower_mark_eV": -7.4, "upper_mark_eV": -6.1}, "Ge 4p": {"electrons_per_atom": 4.3, "centre_eV": -0.8, "lower_mark_eV": -2.0, "upper_mark_eV": -0.2}, "N 2p": {"electrons_per_atom": 4.9, "centre_eV": -1.99, "lower_mark_eV": -2.7, "upper_mark_eV": -1.1}}, "states_at_the_fermi_level_per_eV_per_atom": 0.45, "mean_states_per_eV_per_atom_in_ranges_from_the_fermi_level": {"−1.5 to 0 eV": 0.8, "−0.3 to 0 eV": 0.92, "0 to 0.3 eV": 0.22, "0 to 1.5 eV": 0.1}, "shares_at_the_fermi_level_percent": {"Ge 4p": 60, "Ca 3d": 33, "N 2p": 2, "the rest": 4}, "states_at_the_fermi_level_per_eV_per_atom_of_its_element": {"Ca 3d": 0.23, "Ge 4s": 0.005, "Ge 4p": 1.27, "N 2p": 0.049}}, "ground_state": {"method": "r²SCAN", "program": "our DFT code", "energy_above_hull_meV_per_atom": 1, "magnetic_order": "ferromagnetic"}, "notes_on_the_results": {"notes": ["Within 1.5 eV of the Fermi level the density of states, per eV and atom and averaged over about 0.1 eV, is highest (1.06) at −0.25 eV. It stays above half of that from −1.43 to −0.03 eV. Unaveraged, it is under 0.002, as in a gap or a very light band, from about +0.48 to +0.83 eV."]}, "run_times": {"this_property": ["Our DFT code, r²SCAN single point with density of states, 4 runs (14 atoms, 968-point k-mesh for the density of states, spin-polarised): from 49 s (180 k-points) to 87 s (567 k-points) on 16 vCPUs (AMD EPYC), summing to 4.4 min.", "Of these, the runs added for the analysis of the shells (methods run: r²SCAN) used 33 vCPU-minutes.", "Of these, the runs added for the analysis of the Fermi level (methods run: r²SCAN) used 37 vCPU-minutes.", "A calculation may also rest on runs that weren't added for it."]}}